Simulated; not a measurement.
{"title": "First ligand exchange, on hydroxylated α-Al₂O₃(0001), with 15.3 bridging OH per nm²: Mn(iPr-amd)₂ binds at O–H and loses iPr-amd as HiPr-amd", "sort": "first ligand exchange", "process": "Steps of this sort occur in a precursor's half-cycle of atomic layer deposition. These molecules and this surface are one of many combinations that were calculated for comparison, and need not be a working process.", "equation": "O–H* + Mn(iPr-amd)₂ → O–Mn(iPr-amd)* + HiPr-amd", "notation": "A star marks what is bound to the surface. iPr-amd is N,N'-diisopropylacetamidinato.", "surface": "hydroxylated α-Al₂O₃(0001), with 15.3 bridging OH per nm²", "molecules": ["Mn(iPr-amd)₂, bis(N,N'-diisopropylacetamidinato)manganese", "HiPr-amd, N,N'-diisopropylacetamidine"], "series": [{"series": "on several surfaces: Mn(iPr-amd)₂ binds at X–H and loses iPr-amd as HiPr-amd", "what_changes": "the surface", "here": "hydroxylated α-Al₂O₃(0001), with 15.3 bridging OH per nm²"}, {"series": "on hydroxylated α-Al₂O₃(0001), with 15.3 bridging OH per nm²: M(iPr-amd)₂ binds at O–H and loses iPr-amd as HiPr-amd", "what_changes": "the central atom M", "here": "Mn"}, {"series": "on hydroxylated α-Al₂O₃(0001), with 15.3 bridging OH per nm²: MnL₂ binds at O–H and loses L as HL", "what_changes": "the ligand L", "here": "iPr-amd"}], "method": {"slab": "The slab was cut from the bulk crystal, with 4 Al–O₃–Al layers, of which the lowest is held. Each outer Al was replaced by three H. Its back is bare and relaxed. The cell has r²SCAN+rVV10's own lattice constants. For this record DFT relaxed all but the 35 held atoms of the slab's 154 (Al₄₉H₂₁O₈₄), in a periodic cell of 12.58 by 12.58 Å at 120° (1.37 nm²) that is 30 Å high.", "dft": "Plane-wave PAW DFT in our DFT code, with a cutoff of 540 eV (around which the plane waves fade out), the Γ point alone, Gaussian smearing of 0.01 eV and a dipole correction. Each gas is one molecule in a box, at the same cutoff. Structures were converged on r²SCAN+rVV10's own forces, to 0.03 eV/Å unless a doubt says otherwise, by our optimiser, in which a learned potential only chooses the next point. Each energy is then a single point with a search for lower electronic states, magnetic ones included. The values in HSE06-D3(BJ), rev-vdW-DF2, RPBE and ωB97M-V are such single points on r²SCAN+rVV10's structures, and not those methods' own minima or saddles. RPBE has no dispersion term, so can put a state that dispersion binds, as it does a large adsorbed molecule, far too high.", "search": "Paths were searched with the potential PET-MAD (PET-MAD-S 1.6, learned from r²SCAN without spin), with D3(BJ) added. From 28 choices of reacting atoms it relaxed 211 poses with the bonds half made, tried to climb from 32 of them to saddles, and drove the bonds from 20 other starts, and found 25 paths, repeats included. The choices were of these sorts: at an OH bonded to two Al, with that group's own hydrogen; at an OH bonded to two Al, with the proton of a neighbour, an OH bonded to two Al; at an OH bonded to two Al, with that group's own hydrogen, from a start that also touches an OH bonded to two Al. A second learned potential made 192 further searches for saddles and relaxed 200 poses of the adsorbed gas. The path that is given began as the second potential's proposal. 6 of the lowest paths were then tried in DFT. The record gives one that runs downhill from the gas if there is one, and otherwise the lowest, preferring those without side reactions. Each saddle has a negative curvature in DFT, and was followed down on both sides. A lower path, or another reaction altogether, may exist. Any barrier between the gas and the path's start wasn't searched for in DFT. For the product and adsorbed gas, DFT also began from a like step's form, with this step's elements put in and relaxed on a learned potential.", "zero_point_terms": "They are harmonic, from the vibrations of 17 atoms at and around the reacting bonds, with all the others held. Each is for r²SCAN+rVV10's own states, and needn't suit a method whose value is between others. None is given for a value whose free molecule isn't wholly among those atoms.", "warnings": "The optimiser's points go through the program's interface for dynamics, which can warn of a trajectory's energy whenever the search jumps to an unrelated structure. A real change of electronic state at a given structure shows against its single point, and is then listed as a doubt."}, "known_errors": ["This sort of step missed our check against measurements. Against 4 measured apparent activation energies, of silanes with silica's OH and of water with Al–CH₃, with zero-point terms added, r²SCAN+rVV10 was off by 0.27 eV on average (31% of their mean size), and too low in 2. On the same structures the error was 0.26 eV (30%) in HSE06-D3(BJ), 0.28 eV (33%) in rev-vdW-DF2, 0.48 eV (56%) in RPBE. Of 5 differences over 0.3 eV between those cases, r²SCAN+rVV10 had the right sign in 3, and was off by 0.45 eV (55%) on average. One reference was measured in supercritical CO₂, and one is our slope through two measured rates. No barrier of a metal precursor, or on a nitride, was checked. As a rough test of energies, one molecule's ligand exchanges in r²SCAN+rVV10 released this share of a whole cycle's measured heat, which includes the film's condensation: 72% for Al₂O₃.", "In 97 random steps of this kind, searched with one potential, a second search with twice the tries found a path more than 0.1 eV lower, or one with no barrier, in 16, where barriers averaged 0.9 eV. Three slower ones hadn't ended, and neither search can find a mechanism that wasn't among its routes.", "On our structures, mostly of non-metals, VASP's single points repeated 133 of r²SCAN+rVV10's barriers to 0.008 eV on average (1% of their mean size), and 159 reaction energies to 0.012 eV (1%). A finer k-mesh moved such values by under 0.01 eV on average (under 1%), and by 0.17 eV at most.", "Energies are electronic ones, extrapolated to no smearing, with no zero-point, thermal or entropy terms and no spin–orbit coupling. They hold for this slab and coverage, and the slab's size wasn't varied for this case."], "doubts": ["Some of these results are doubtful; see the notes after them."], "reacting_bonds": {"site_and_mechanism": "at an OH bonded to two Al, with the proton of a neighbour, an OH bonded to two Al", "bonds_to_form": ["H134–N159", "Mn155–O128"], "bonds_to_break": ["O113–H134"], "bonds_free_to_break_or_stay": ["Mn155–N159", "Mn155–N162"]}, "outcome": "One saddle was found on the path. The path's largest rise is from the adsorbed complex to the products apart.", "values": [{"quantity": "barrier", "definition": "The energy of the saddle less that of the adsorbed complex. The path itself starts 0.07 eV above the latter, and no barrier between those two was calculated.", "eV": {"r²SCAN+rVV10": 0.39, "HSE06-D3(BJ)": 0.4, "rev-vdW-DF2": 0.41, "RPBE": 0.79, "ωB97M-V": 0.4}, "agreement": "The slab's 4 methods with dispersion span 0.02 eV, or 5% of r²SCAN+rVV10's value.", "zero_point_term_to_add_eV": {"r²SCAN+rVV10": -0.12}}, {"quantity": "saddle's energy from the gas", "definition": "The energy of the saddle less that of the reactants apart. It's negative where the saddle lies below the gas's level.", "eV": {"r²SCAN+rVV10": -1.05, "HSE06-D3(BJ)": -1.3, "rev-vdW-DF2": -0.73, "RPBE": 2.49, "ωB97M-V": -1.29}, "agreement": "The slab's 4 methods with dispersion agree on the sign, and span 0.57 eV, or 54% of r²SCAN+rVV10's value. RPBE, without dispersion, has the opposite sign to r²SCAN+rVV10."}, {"quantity": "reverse barrier", "definition": "The energy of the saddle less that of the path's end.", "eV": {"r²SCAN+rVV10": 0.04, "HSE06-D3(BJ)": 0.07, "rev-vdW-DF2": 0.06, "RPBE": 0.11, "ωB97M-V": 0.14}, "agreement": "The slab's 4 methods with dispersion span 0.10 eV.", "zero_point_term_to_add_eV": {"r²SCAN+rVV10": -0.12}}, {"quantity": "largest rise", "definition": "Each method's own largest rise from one state to a later one, between the reactants and the products, among the states that it calculated. In r²SCAN+rVV10 it's from the adsorbed complex to the products apart.", "eV": {"r²SCAN+rVV10": 1.12, "HSE06-D3(BJ)": 1.16, "rev-vdW-DF2": 0.95, "RPBE": 2.49, "ωB97M-V": 1.28}, "agreement": "The slab's 4 methods with dispersion span 0.33 eV, or 29% of r²SCAN+rVV10's value."}, {"quantity": "adsorption energy", "definition": "The energy of the adsorbed complex less that of the reactants apart. It's negative where the gas binds, before it reacts. Only places near the reacting sites were searched.", "eV": {"r²SCAN+rVV10": -1.43, "HSE06-D3(BJ)": -1.69, "rev-vdW-DF2": -1.14, "RPBE": 1.7, "ωB97M-V": -1.69}, "agreement": "The slab's 4 methods with dispersion agree on the sign, and span 0.55 eV, or 38% of r²SCAN+rVV10's value. RPBE, without dispersion, has the opposite sign to r²SCAN+rVV10."}, {"quantity": "reaction energy", "definition": "The energy of the products apart less that of the reactants apart. It's negative where the step releases energy. The surface after was relaxed from this path's end, and may not be in its lowest form.", "eV": {"r²SCAN+rVV10": -0.31, "HSE06-D3(BJ)": -0.53, "rev-vdW-DF2": -0.19, "RPBE": 0.67, "ωB97M-V": -0.41}, "agreement": "The slab's 4 methods with dispersion agree on the sign, and span 0.34 eV, or 110% of r²SCAN+rVV10's value. RPBE, without dispersion, has the opposite sign to r²SCAN+rVV10."}, {"quantity": "reaction energy to the lowest product found", "definition": "The same equation's energy, to the lowest product of a separate search over sites and conformers, which a learned potential proposed and DFT relaxed. No path to that product was calculated. This case's series take this value. Its route or site, before it relaxed: at an OH bonded to two Al, with that group's own hydrogen. In it O128 is bonded to Al109, Al100 and Mn155; Mn155 is bonded to O128, O116, N159, O124 and N162.", "eV": {"r²SCAN+rVV10": -0.81, "HSE06-D3(BJ)": -1.01, "rev-vdW-DF2": -0.55, "RPBE": 0.49, "ωB97M-V": -0.95}, "agreement": "The slab's 4 methods with dispersion agree on the sign, and span 0.46 eV, or 57% of r²SCAN+rVV10's value. RPBE, without dispersion, has the opposite sign to r²SCAN+rVV10."}, {"quantity": "reaction energy before anything leaves", "definition": "The energy of the path's end less that of the reactants apart.", "eV": {"r²SCAN+rVV10": -1.09, "HSE06-D3(BJ)": -1.36, "rev-vdW-DF2": -0.78, "RPBE": 2.38, "ωB97M-V": -1.43}, "agreement": "The slab's 4 methods with dispersion agree on the sign, and span 0.65 eV, or 60% of r²SCAN+rVV10's value. RPBE, without dispersion, has the opposite sign to r²SCAN+rVV10."}, {"quantity": "desorption energy of what leaves", "definition": "The energy of the products apart less that of the path's end. It includes the surface's relaxation afterwards, and no barrier to it was searched for.", "eV": {"r²SCAN+rVV10": 0.78, "HSE06-D3(BJ)": 0.83, "rev-vdW-DF2": 0.59, "RPBE": -1.7, "ωB97M-V": 1.02}, "agreement": "The slab's 4 methods with dispersion agree on the sign, and span 0.43 eV, or 55% of r²SCAN+rVV10's value. RPBE, without dispersion, has the opposite sign to r²SCAN+rVV10."}], "rate_constants": {"about": "log₁₀ of rates in s⁻¹ over one saddle at one site, by harmonic transition-state theory. Each takes its method's energies, and r²SCAN+rVV10's quantum vibrations of the atoms that the zero-point terms cover, with those under 50 cm⁻¹ raised to that. The spread is that of the methods with dispersion. It isn't the whole error, since tunnelling, other paths, anharmonic motion and the other atoms' entropy are left out. None is given where a barrier is too low for the theory, or from a molecule that the method binds by under 3kT. They haven't been checked against measurements, and aren't rates of growth or etching.", "tables": [{"of": "From the adsorbed complex over the saddle. The molecule can desorb instead, so this doesn't rank gases by how readily they react. The products lie above this saddle, so the whole step can be far slower.", "rates": [{"celsius": 100, "log10_per_second": {"r²SCAN+rVV10": 9.1, "HSE06-D3(BJ)": 8.9, "rev-vdW-DF2": 8.8, "RPBE": null, "ωB97M-V": 8.9}, "spread_in_decades": 0.3}, {"celsius": 200, "log10_per_second": {"r²SCAN+rVV10": 9.9, "HSE06-D3(BJ)": 9.8, "rev-vdW-DF2": 9.6, "RPBE": null, "ωB97M-V": 9.7}, "spread_in_decades": 0.3}, {"celsius": 300, "log10_per_second": {"r²SCAN+rVV10": 10.4, "HSE06-D3(BJ)": 10.3, "rev-vdW-DF2": 10.2, "RPBE": null, "ωB97M-V": 10.3}, "spread_in_decades": 0.2}, {"celsius": 400, "log10_per_second": {"r²SCAN+rVV10": 10.8, "HSE06-D3(BJ)": 10.7, "rev-vdW-DF2": 10.6, "RPBE": null, "ωB97M-V": 10.6}, "spread_in_decades": 0.2}]}]}, "states": {"about": "All of these are r²SCAN+rVV10's, unless a key names another method. An atom's number is its place in the cell, and a bonded neighbour is any atom within about 1.3 times the sum of the covalent radii, which at a saddle can be a mere contact. Energies count from the surface before the step, with any arriving gas far away. An imaginary wavenumber is from DFT's curvature along a direction that the optimiser's model gave, so its size is a lower limit. Stiff vibrations are the harmonic ones above 1300 cm⁻¹, of the atoms around the reacting bonds alone. Atoms' moments are Hirshfeld's. A slab's gap and edges are those of the whole thin slab at its k-points, surface states and underside included, so they aren't the material's own. Where a molecule has no bound empty level, its LUMO is a state of its box. The dipole is the whole cell's, and is positive where its positive end is on top.", "in_order": [{"state": "the surface before the step", "is": "a minimum", "lengths_Å": {"O113–H134": 0.96}, "stiff_vibrations_per_cm": [3613, 3837], "bonded_neighbours_Å": {"O113": "H134 0.96, Al109 1.83, Al99 1.94", "O128": "H151 0.97, Al109 1.82, Al100 1.93", "H134": "O113 0.96"}, "bader_charges_e": {"O113": -1.43, "O128": -1.5, "H134": 0.57}, "gap_eV": {"r²SCAN+rVV10": 5.0, "HSE06-D3(BJ)": 5.69}, "band_edges_from_the_vacuum_eV": {"r²SCAN+rVV10": {"highest_filled": -5.57, "lowest_empty": -0.57}, "HSE06-D3(BJ)": {"highest_filled": -6.32, "lowest_empty": -0.63}}, "dipole_e_Å": 0.84}, {"state": "the arriving gas", "is": "a molecule of MnC₁₆H₃₄N₄", "lengths_Å": {"Mn155–N159": 2.09, "Mn155–N162": 2.09}, "stiff_vibrations_per_cm": [1322, 1333, 1466, 1492, 2944, 2963], "bonded_neighbours_Å": {"Mn155": "N186 2.09, N162 2.09, N189 2.09, N159 2.09", "N159": "C160 1.33, C157 1.45, Mn155 2.09", "N162": "C160 1.33, C163 1.45, Mn155 2.09"}, "bader_charges_e": {"Mn155": 1.39, "N159": -1.33, "N162": -1.34}, "moments_muB": {"molecule": 5.0, "Mn155": 4.55}, "homo_lumo_gap_eV": {"r²SCAN+rVV10": 3.2, "HSE06-D3(BJ)": 4.22}}, {"state": "the adsorbed complex", "is": "a minimum off the path, the lowest that was found with the gas whole, which may lie at another site", "energy_eV": -1.43, "lengths_Å": {"Mn155–N159": 2.08, "Mn155–N162": 2.62, "Mn155–O128": 2.16, "N159–H141": 1.84}, "stiff_vibrations_per_cm": [1332, 1421, 1521, 2885, 2980, 3444, 3801], "bonded_neighbours_Å": {"O128": "H151 0.98, Al109 1.87, Al100 2.02, Mn155 2.16", "H141": "O121 0.98", "Mn155": "N159 2.08, N189 2.12, N186 2.24, O128 2.16", "N159": "C160 1.36, C157 1.47, Mn155 2.08", "N162": "C160 1.31, C163 1.46"}, "bader_charges_e": {"O128": -1.49, "H141": 0.61, "Mn155": 1.43, "N159": -1.29, "N162": -1.28, "sum over the atoms from the gas": 0.03}, "moments_muB": {"cell": 5.0, "Mn155": 4.56}, "gap_eV": {"r²SCAN+rVV10": 3.32, "HSE06-D3(BJ)": 4.22}, "dipole_e_Å": 0.81}, {"state": "the path's start", "is": "a minimum", "energy_eV": -1.37, "lengths_Å": {"H134–N159": 1.98, "Mn155–O128": 2.27, "O113–H134": 0.98, "Mn155–N159": 2.09, "Mn155–N162": 2.84}, "stiff_vibrations_per_cm": [1306, 1323, 1348, 1561, 2848, 2974, 3445, 3532], "bonded_neighbours_Å": {"O113": "H134 0.98, Al109 1.83, Al99 1.95", "O128": "H151 0.98, Al109 1.85, Al100 1.98, Mn155 2.27", "H134": "O113 0.98", "Mn155": "N159 2.09, N186 2.12, N189 2.32, O128 2.27", "N159": "C160 1.37, C157 1.47, Mn155 2.09", "N162": "C160 1.30, C163 1.46"}, "bader_charges_e": {"O113": -1.49, "O128": -1.49, "H134": 0.6, "Mn155": 1.45, "N159": -1.27, "N162": -1.25, "sum over the atoms from the gas": 0.04}, "moments_muB": {"cell": 5.0, "Mn155": 4.59}, "gap_eV": {"r²SCAN+rVV10": 3.41, "HSE06-D3(BJ)": 4.12}, "dipole_e_Å": 0.48}, {"state": "the saddle", "is": "a saddle", "energy_eV": -1.05, "lengths_Å": {"H134–N159": 1.22, "Mn155–O128": 2.18, "O113–H134": 1.33, "Mn155–N159": 2.17, "Mn155–N162": 2.82}, "angles_deg": {"O113–H134–N159": 167, "Mn155–N159–H134": 91, "N159–Mn155–O128": 110, "N162–Mn155–O128": 136}, "imaginary_wavenumber_per_cm": 737, "bonded_neighbours_Å": {"O113": "Al109 1.80, Al99 1.92", "O128": "H151 0.98, Al109 1.86, Al100 1.99, Mn155 2.18", "H134": "N159 1.22", "Mn155": "N186 2.11, N159 2.17, N189 2.33, O128 2.18", "N159": "H134 1.22, C160 1.42, C157 1.49, Mn155 2.17", "N162": "C160 1.28, C163 1.47"}, "bader_charges_e": {"O113": -1.55, "O128": -1.49, "H134": 0.54, "Mn155": 1.47, "N159": -1.22, "N162": -1.25}, "moments_muB": {"cell": 5.0, "Mn155": 4.59}, "gap_eV": {"r²SCAN+rVV10": 3.38, "HSE06-D3(BJ)": 4.14}, "dipole_e_Å": 0.8}, {"state": "the path's end", "is": "a minimum", "energy_eV": -1.09, "lengths_Å": {"H134–N159": 1.07, "Mn155–O128": 2.15, "O113–H134": 1.66, "Mn155–N159": 2.2, "Mn155–N162": 3.02}, "bonded_neighbours_Å": {"O113": "Al109 1.79, Al99 1.89", "O128": "H151 0.98, Al109 1.87, Al100 1.99, Mn155 2.15", "H134": "N159 1.07", "Mn155": "N186 2.11, N159 2.20, N189 2.30, O128 2.15", "N159": "H134 1.07, C160 1.44, C157 1.49, Mn155 2.20", "N162": "C160 1.27, C163 1.47"}, "bader_charges_e": {"O113": -1.6, "O128": -1.49, "H134": 0.49, "Mn155": 1.47, "N159": -1.18, "N162": -1.24}, "moments_muB": {"cell": 5.0, "Mn155": 4.59}, "gap_eV": {"r²SCAN+rVV10": 3.2, "HSE06-D3(BJ)": 4.09}, "dipole_e_Å": 0.93}, {"state": "the surface after the step", "is": "a minimum", "lengths_Å": {"Mn155–O128": 2.17}, "stiff_vibrations_per_cm": [3524], "bonded_neighbours_Å": {"O113": "Al109 1.82, Al99 1.93, Mn155 2.02", "O128": "H151 0.98, Al109 1.86, Al100 1.98, Mn155 2.17", "Mn155": "O113 2.02, O128 2.17, N186 2.11, N189 2.12"}, "bader_charges_e": {"O113": -1.59, "O128": -1.49, "Mn155": 1.43}, "moments_muB": {"cell": 5.0, "Mn155": 4.56}, "gap_eV": {"r²SCAN+rVV10": 3.1, "HSE06-D3(BJ)": 4.0}, "band_edges_from_the_vacuum_eV": {"r²SCAN+rVV10": {"highest_filled": -3.95, "lowest_empty": -0.86}, "HSE06-D3(BJ)": {"highest_filled": -4.84, "lowest_empty": -0.84}}, "dipole_e_Å": 0.62, "other_bonds_since_the_reactants": "O113–Mn155 formed"}, {"state": "the leaving gas", "is": "a molecule of C₈H₁₈N₂", "lengths_Å": {"H134–N159": 1.01}, "stiff_vibrations_per_cm": [1349, 1366, 1512, 1670, 2943, 3055, 3607], "bonded_neighbours_Å": {"H134": "N159 1.01", "N159": "H134 1.01, C160 1.37, C157 1.46", "N162": "C160 1.28, C163 1.45"}, "bader_charges_e": {"H134": 0.38, "N159": -1.21, "N162": -1.26}, "homo_lumo_gap_eV": {"r²SCAN+rVV10": 4.92, "HSE06-D3(BJ)": 5.2}}]}, "structures": {"about": "Positions in Å of the reacting groups and the atoms that hold them, with the vacuum along +z. The slab is periodic in its plane, so two bonded atoms may be printed a cell apart. The minima and saddles are r²SCAN+rVV10's.", "the path's start": "Al99 2.68 0.51 11.39; Al100 1.81 5.23 11.39; Al109 3.62 3.11 11.73; O113 2.39 2.04 12.57; O128 3.18 4.63 12.69; H134 2.39 1.95 13.54; H151 3.95 5.23 12.75; Mn155 2.13 4.42 14.68; C156 4.00 1.51 15.54; C157 2.65 1.70 16.21; C158 2.77 2.39 17.57; N159 1.74 2.47 15.34; C160 0.40 2.33 15.63; C161 -0.12 0.94 15.94; N162 -0.35 3.39 15.58; C163 -1.78 3.30 15.86; C164 -2.08 2.99 17.33; C165 -2.47 4.62 15.50; H166 3.93 0.81 14.71; H167 4.36 2.46 15.14; H168 4.74 1.14 16.25; H169 2.23 0.70 16.39; H170 1.79 2.49 18.04; H171 3.17 3.40 17.43; H172 3.43 1.84 18.24; H173 -1.17 0.85 15.66; H174 -0.03 0.69 16.99; H175 0.44 0.19 15.37; H176 -2.25 2.50 15.26; H177 -3.15 3.04 17.52; H178 -1.59 3.74 17.96; H179 -1.72 2.01 17.64; H180 -3.55 4.46 15.39; H181 -2.07 5.02 14.57; H182 -2.31 5.35 16.29; C183 0.47 8.57 15.67; C184 0.46 7.03 15.77; C185 -0.05 6.57 17.13; N186 1.70 6.37 15.38; C187 2.88 6.56 16.01; C188 3.12 7.74 16.92; N189 3.79 5.65 15.74; C190 5.13 5.76 16.31; C191 5.86 4.43 16.22; C192 5.96 6.86 15.65; H193 1.12 8.90 14.85; H194 -0.55 8.94 15.50; H195 0.82 9.05 16.58; H196 -0.27 6.68 15.03; H197 -0.10 5.48 17.14; H198 0.61 6.88 17.94; H199 -1.04 6.98 17.34; H200 2.29 7.89 17.60; H201 4.02 7.62 17.51; H202 3.23 8.65 16.33; H203 5.06 5.99 17.39; H204 6.88 4.53 16.58; H205 5.36 3.66 16.81; H206 5.90 4.07 15.18; H207 5.49 7.84 15.74; H208 6.11 6.65 14.59; H209 6.95 6.93 16.11", "the saddle": "Al99 2.66 0.54 11.44; Al100 1.82 5.23 11.37; Al109 3.57 3.06 11.77; O113 2.35 2.02 12.61; O128 3.20 4.64 12.68; H134 2.11 2.07 13.92; H151 3.99 5.22 12.70; Mn155 2.18 4.48 14.60; C156 4.13 1.55 15.46; C157 2.73 1.68 16.04; C158 2.71 2.42 17.37; N159 1.85 2.38 15.07; C160 0.48 2.24 15.42; C161 -0.04 0.84 15.64; N162 -0.21 3.32 15.53; C163 -1.64 3.25 15.88; C164 -1.83 2.91 17.36; C165 -2.34 4.56 15.55; H166 4.13 0.85 14.63; H167 4.48 2.52 15.10; H168 4.82 1.20 16.23; H169 2.35 0.67 16.21; H170 1.70 2.49 17.78; H171 3.09 3.44 17.24; H172 3.34 1.91 18.11; H173 -1.09 0.77 15.37; H174 0.06 0.56 16.69; H175 0.52 0.12 15.05; H176 -2.12 2.45 15.29; H177 -2.89 2.95 17.61; H178 -1.32 3.66 17.97; H179 -1.45 1.93 17.62; H180 -3.42 4.40 15.50; H181 -2.00 4.97 14.60; H182 -2.14 5.30 16.33; C183 0.49 8.57 15.67; C184 0.49 7.03 15.79; C185 0.00 6.59 17.17; N186 1.73 6.37 15.41; C187 2.91 6.56 16.03; C188 3.16 7.76 16.92; N189 3.82 5.65 15.77; C190 5.17 5.78 16.33; C191 5.91 4.45 16.26; C192 5.99 6.87 15.64; H193 1.13 8.88 14.84; H194 -0.53 8.93 15.51; H195 0.85 9.07 16.57; H196 -0.24 6.66 15.06; H197 -0.03 5.50 17.21; H198 0.66 6.94 17.97; H199 -1.00 6.98 17.38; H200 2.33 7.93 17.60; H201 4.06 7.65 17.51; H202 3.26 8.65 16.30; H203 5.10 6.03 17.40; H204 6.92 4.57 16.66; H205 5.40 3.69 16.85; H206 5.98 4.09 15.24; H207 5.51 7.85 15.71; H208 6.11 6.64 14.58; H209 6.98 6.96 16.09", "the path's end": "Al99 2.65 0.55 11.44; Al100 1.82 5.23 11.36; Al109 3.56 3.04 11.77; O113 2.33 2.02 12.58; O128 3.21 4.64 12.67; H134 1.89 2.05 14.18; H151 4.00 5.21 12.69; Mn155 2.15 4.49 14.53; C156 3.90 1.54 15.55; C157 2.53 1.76 16.17; C158 2.55 2.59 17.44; N159 1.65 2.44 15.16; C160 0.25 2.28 15.46; C161 -0.25 0.87 15.61; N162 -0.43 3.34 15.60; C163 -1.86 3.27 15.92; C164 -2.07 2.95 17.40; C165 -2.54 4.59 15.56; H166 3.85 0.82 14.74; H167 4.29 2.47 15.14; H168 4.59 1.18 16.31; H169 2.10 0.78 16.40; H170 1.54 2.73 17.84; H171 2.97 3.58 17.24; H172 3.16 2.10 18.20; H173 -1.28 0.78 15.27; H174 -0.21 0.55 16.65; H175 0.36 0.17 15.03; H176 -2.33 2.47 15.33; H177 -3.13 2.97 17.64; H178 -1.57 3.70 18.02; H179 -1.68 1.97 17.67; H180 -3.62 4.44 15.50; H181 -2.18 4.96 14.60; H182 -2.33 5.34 16.32; C183 0.42 8.54 15.69; C184 0.41 7.00 15.80; C185 -0.09 6.54 17.18; N186 1.65 6.34 15.42; C187 2.83 6.52 16.04; C188 3.08 7.70 16.95; N189 3.74 5.61 15.77; C190 5.09 5.73 16.31; C191 5.82 4.40 16.22; C192 5.91 6.82 15.63; H193 1.07 8.85 14.87; H194 -0.60 8.90 15.51; H195 0.77 9.02 16.60; H196 -0.32 6.64 15.07; H197 -0.15 5.46 17.20; H198 0.57 6.87 17.98; H199 -1.08 6.95 17.38; H200 2.25 7.87 17.63; H201 3.98 7.58 17.54; H202 3.19 8.61 16.35; H203 5.03 5.97 17.39; H204 6.85 4.50 16.58; H205 5.33 3.63 16.82; H206 5.85 4.03 15.19; H207 5.43 7.80 15.71; H208 6.03 6.61 14.56; H209 6.90 6.91 16.07"}, "notes_on_the_results": {"doubts": ["In the saddle the molecule comes within 2.5 Å of its periodic image, so the values are those of a crowded layer."]}, "run_times": ["search for the step's paths with the learned potential PET-MAD and D3(BJ) (209 atoms): 15,214 s on 16 vCPUs (AMD EPYC).", "first guesses at the step's saddles with the learned potential PET-MAD and D3(BJ) (209 atoms): 1,544 s on 16 vCPUs (AMD EPYC).", "searches for saddles and their ends with a learned potential, and not DFT, 3 runs (209 atoms): 42 to 427 s each on one shared H100.", "turning groups about their bonds, with no energies: 5 s on 4 vCPUs (AMD EPYC).", "relaxations with a learned potential, and not DFT, 2 runs (181 to 209 atoms): 50 to 81 s each on one shared H100.", "checks of the proposed structures with the learned potential PET-MAD and D3(BJ), 2 runs (209 atoms): 418 to 2,113 s each on 8 vCPUs (AMD EPYC, Intel Xeon).", "r²SCAN+rVV10 relaxation in our DFT code, with the learned potential PET-MAD choosing the steps, 13 runs (154 to 209 atoms): 61 to 1,380 s each on 16 vCPUs (AMD EPYC, AMD EPYC 9755, Intel Xeon).", "r²SCAN+rVV10 single point in our DFT code, with a search for lower electronic states, 16 runs (154 to 209 atoms): 98 to 830 s each on 16 vCPUs (AMD EPYC, AMD EPYC 9755, Intel Xeon, Intel Xeon 6975P-C, Intel Xeon Platinum 8259CL).", "r²SCAN+rVV10 relaxation of a molecule in our DFT code, with the learned potential PET-MAD choosing the steps (55 atoms): 225 s on 16 vCPUs (AMD EPYC).", "r²SCAN+rVV10 single point of a molecule in our DFT code, with a search for lower electronic states (55 atoms): 365 s on 16 vCPUs (Intel Xeon).", "r²SCAN+rVV10 search for saddles and their ends in our DFT code, with the learned potential PET-MAD choosing the steps, 3 runs (209 atoms): 3,039 to 7,616 s each on 16 vCPUs (Intel Xeon).", "search for the lowest product with the learned potential PET-MAD and D3(BJ) (209 atoms): 2,097 s on 16 vCPUs (AMD EPYC).", "relaxations with the learned potential PET-MAD and D3(BJ) (181 atoms): 454 s on 16 vCPUs (AMD EPYC).", "r²SCAN+rVV10 relaxation of a molecule in our DFT code, with the learned potential PET-MAD choosing the steps, 2 runs (28 atoms): 50 to 116 s each on 8 vCPUs (AMD EPYC, Intel Xeon).", "r²SCAN+rVV10 single point of a molecule in our DFT code, with a search for lower electronic states, 2 runs (28 atoms): 47 to 51 s each on 8 vCPUs (AMD EPYC).", "rev-vdW-DF2 single point in our DFT code, with a search for lower electronic states, 2 runs (154 to 181 atoms): 84 to 582 s each on 16 vCPUs (AMD EPYC, Intel Xeon).", "RPBE single point in our DFT code, with a search for lower electronic states, 2 runs (154 to 181 atoms): 27 to 79 s each on 16 vCPUs (AMD EPYC, Intel Xeon).", "HSE06-D3(BJ) single point in our DFT code, with a search for lower electronic states (181 atoms): 20 s on one H100.", "ωB97M-V single point in our DFT code, with a search for lower electronic states (181 atoms): 41 s on one H100.", "rev-vdW-DF2 single point of a molecule in our DFT code, with a search for lower electronic states (55 atoms): 166 s on 16 vCPUs (Intel Xeon).", "RPBE single point of a molecule in our DFT code, with a search for lower electronic states (55 atoms): 89 s on 16 vCPUs (Intel Xeon).", "HSE06-D3(BJ) single point of a molecule in our DFT code, with a search for lower electronic states, 2 runs (28 to 55 atoms): 11 to 15 s each on one H100.", "ωB97M-V single point of a molecule in our DFT code, with a search for lower electronic states, 2 runs (28 to 55 atoms): 16 to 36 s each on one H100.", "rev-vdW-DF2 single point of a molecule in our DFT code, with a search for lower electronic states (28 atoms): 110 s on 8 vCPUs (Intel Xeon).", "RPBE single point of a molecule in our DFT code, with a search for lower electronic states (28 atoms): 19 s on 8 vCPUs (AMD EPYC 9755).", "HSE06-D3(BJ) single point in our DFT code, with a search for lower electronic states (154 atoms): 12 s on one H200.", "ωB97M-V single point in our DFT code, with a search for lower electronic states (154 atoms): 22 s on one H200.", "rev-vdW-DF2 single points on 5 structures in our DFT code, with a search for lower electronic states (209 atoms): 942 s on 16 vCPUs (AMD EPYC 9755).", "RPBE single points on 5 structures in our DFT code, with a search for lower electronic states (209 atoms): 462 s on 16 vCPUs (Intel Xeon 6975P-C).", "HSE06-D3(BJ) single points on 5 structures in our DFT code, with a search for lower electronic states (209 atoms): 95 s on one H100.", "ωB97M-V single points on 5 structures in our DFT code, with a search for lower electronic states (209 atoms): 209 s on one H100.", "r²SCAN+rVV10 force constants by finite differences in our DFT code, 7 runs (55 to 209 atoms): 658 to 5,804 s each on 16 vCPUs (AMD EPYC 9755, Intel Xeon).", "r²SCAN+rVV10 force constants by finite differences in our DFT code (28 atoms): 1,043 s on 8 vCPUs (Intel Xeon).", "search for paths from the adsorbed complex with the learned potential PET-MAD and D3(BJ) (209 atoms): 7,596 s on 8 vCPUs (AMD EPYC 9755).", "r²SCAN+rVV10 search for a saddle in our DFT code, with the learned potential PET-MAD choosing the steps (209 atoms): 3,014 s on 16 vCPUs (AMD EPYC 9755)."]}